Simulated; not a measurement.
{"formula": "Pd9GaSb2", "space_group": "P4/mmm", "property": "optical response and colour of a metal", "method": {"name": "r²SCAN", "program": "dft", "known_error": "In our tests on 21 metals, its reflectance near 633 nm missed the measured one by 4 percentage points in the median, but by 19 to 28 in copper, TiN and AuAl₂, and in an earlier test by 38 in VN."}, "notes": ["The spectrum is that of independent particles, without local fields or spin–orbit coupling. The free electrons' damping isn't calculated, but taken as 0.1 eV. The transitions between bands are smeared by 0.1 eV, and their lifetimes, which would smooth peaks and dips, are left out.", "A reflectance is a flat surface's at normal incidence, and the colour is that of its mirror reflection in daylight. They and ε are means over polarisations. The film is free-standing and has that mean ε, and the sunlight is AM1.5G. The sphere is far smaller than the wavelength, and a value for a range is a mean over photon energy.", "The lowest plasmon is taken as the first energy at which ε₁ rises through zero with an ε₂ under 2, or under 5 if that zero is sharp."], "values": {"unscreened_plasma_energy_of_free_electrons_eV": 2.95, "least_unscreened_plasma_energy_over_polarisations_eV": 2.47, "polarisation_of_plasmon_and_onset": "across c", "lowest_plasmon_eV": null, "interband_onset_eV": null, "reflectance_percent": {"450 nm": 65, "550 nm": 65, "633 nm": 64, "650 nm": 64}, "permittivity_at_633_nm": {"ε1": -4.6, "ε2": 35}, "interband_ε2": {"0.5 eV": 32, "0.75 eV": 29, "1 eV": 37, "1.25 eV": 51, "1.5 eV": 45, "2 eV": 34, "3 eV": 12, "5 eV": 6.8}, "plasmonic_quality_−ε1/ε2_at_633_nm": 0.13, "colour_CIELAB": {"L*": 84, "a*": -1, "b*": 0, "C*": 1}, "sunlight_absorbed_by_an_opaque_piece_percent": 37, "daylight_through_a_10_nm_film_percent": 14, "width_of_hyperbolic_range_eV": 0.0, "absorption_of_a_small_sphere_in_water_um2_per_um3": {"400 to 700 nm": 12, "700 to 1350 nm": 2.8}, "mean_interband_ε2_from_800_to_2500_nm": 39}, "structure": {"cell": {"a": 3.986, "c": 11.855}, "sites": [["Pd", "1a", 0, 0, 0], ["Pd", "2e", 0, 0.5, 0.5], ["Pd", "2g", 0, 0, 0.3322], ["Pd", "4i", 0, 0.5, 0.16], ["Ga", "1c", 0.5, 0.5, 0], ["Sb", "2h", 0.5, 0.5, 0.3252]], "relaxed_in": "r²SCAN", "starting_structure": "a calculated one from the Alexandria database"}, "ground_state": {"method": "r²SCAN", "program": "dft", "energy_above_hull_meV_per_atom": 36, "magnetic_order": "none"}, "notes_on_the_results": {"notes": ["The free electrons' plasma energy is 2.95 eV (3.2 across c and 2.5 along c). The plasmon is given for light polarised across c, where the crystal conducts best. That polarisation's ε₁ first rises through zero at 0.52 eV, but with an ε₂ of 38 that is too damped to count as a plasmon. That polarisation has no plasmon up to 24 eV.", "Up to 8 eV, the mean ε₂ of the transitions between bands has a local peak of 51 at 1.3 eV. For light polarised across c, the ε₂ of the transitions between bands is already over 1 at 0.3 eV, the lowest energy that is looked at, so no onset is given.", "The absorption of a small sphere of it in water has no strong, clear peak between 0.5 and 5 eV, but rises to 68 μm² per μm³ by 5 eV. The sphere's plasmon needs ε₁ near −3.5 and a small ε₂.", "From 7.31 eV to 7.65 eV, ε₁ is negative for one polarisation and positive for another, and that is the widest of several such stretches. But to count as hyperbolic it has to be larger in size than ε₂ in both, and no such range is 0.05 eV wide. Within that stretch it comes nearest at 7.40 eV, where ε is −0.35 + 3.8i across c and 0.08 + 3.7i along c."]}, "run_times": {"this_property": ["r²SCAN single point with independent-particle optics (12 atoms, 324 k-points, 162-point k-mesh for the optics, 207 bands, k·p interpolation between the k-points): 3.4 min on 4 vCPUs (AMD EPYC)."]}}